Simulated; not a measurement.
{"formula": "TcICl3", "space_group": "Cc", "property": "orbital make-up of the electronic states", "method": {"name": "r²SCAN+rVV10, with Löwdin's projections of the states", "program": "our DFT code", "known_error": "In our tests on 61 crystals, our DFT code and VASP agreed within 0.05 eV on a centre and 1 point on a share nine times in ten, but another choice of orbitals often changes a share by 10 to 60% of itself, and typically moves a centre by 0.1 eV, or by 0.3 for an early metal's d and 0.7 for a metal's p."}, "notes": ["Our DFT code projects the states on free atoms' orbitals, made orthogonal by Löwdin's method, and our own script averages over energy, so counts and shares are approximate.", "A shell's centre is the mean energy of the middle 80% of its filled states, over all its element's atoms, and its marks are the means around their 10% and 90% points. Its count includes its share of the bonds, so a formally empty shell has one too.", "Energies are from the valence-band top, and states are counted down to −12 eV, or −17 for I 5p and Cl 3p. A shell may have gaps between its marks, so its centre is a mean and needn't be a level. Weight in a distant band can pull a mark far out, and the centre too.", "The shares of the highest filled and the lowest empty state are means over any states that are degenerate with them. Those within 0.3 eV can differ, since a flatter band nearby can outweigh that state.", "The rest of the states lies in shells that aren't named, such as most elements' outer s, or in no orbital, as between the atoms. Most metals' empty p shells aren't projected on, so their neighbours' counts and shares take in part of that weight.", "These states are calculated without spin–orbit coupling, which would split I 5p.", "The remaining notes are on the crystal's structure and ground state.", "Without a U, the gap in r²SCAN+rVV10 of a compound with moments on an open d shell can be several times too narrow.", "With spin–orbit coupling a gap in r²SCAN+rVV10 is usually too narrow, so it needn't be nearer the real one than the gap without.", "r²SCAN+rVV10 can choose the wrong magnetic order, or give one to a crystal that really has none."], "values": {"filled_shells": {"Tc 4d": {"electrons_per_atom": 5.3, "centre_eV": -3.07, "lower_mark_eV": -5.2, "upper_mark_eV": -0.5}, "I 5p": {"electrons_per_atom": 5.1, "centre_eV": -1.41, "lower_mark_eV": -3.6, "upper_mark_eV": -0.2}, "Cl 3p": {"electrons_per_atom": 5.3, "centre_eV": -3.26, "lower_mark_eV": -5.2, "upper_mark_eV": -1.2}}, "shares_within_0.3_eV_of_the_valence_band_top_percent": {"I 5p": 61, "Tc 4d": 22, "Cl 3p": 15, "the rest": 1}, "shares_within_0.3_eV_of_the_conduction_band_bottom_percent": {"Tc 4d": 71, "Cl 3p": 13, "I 5p": 13, "the rest": 2}, "shares_of_the_highest_filled_state_percent": {"I 5p": 55, "Tc 4d": 23, "Cl 3p": 20, "the rest": 1}, "shares_of_the_lowest_empty_state_percent": {"Tc 4d": 73, "I 5p": 14, "Cl 3p": 11, "the rest": 3}}, "structure": {"cell": {"a": 7.24, "b": 15.423, "c": 6.052, "beta": 123.66}, "sites": [["Tc", "4a", 0, 0.0661, 0], ["I", "4a", 0.2621, 0.1811, 1.0081], ["Cl", "4a", 0.2213, 0.0516, 0.472], ["Cl", "4a", 0.2688, 0.3349, 0.4974], ["Cl", "4a", 0.2751, 0.4467, 0.0289]], "relaxed_in": "r²SCAN+rVV10", "starting_structure": "a calculated one from the Alexandria database"}, "ground_state": {"method": "r²SCAN+rVV10", "program": "our DFT code", "energy_above_hull_meV_per_atom": 10, "magnetic_order": "antiferromagnetic"}, "run_times": {"this_property": ["Our DFT code, r²SCAN+rVV10 single point with density of states (20 atoms, 48 k-points, 432-point k-mesh for the density of states, spin-polarised): 6.7 min on 16 vCPUs (Intel Xeon)."]}}